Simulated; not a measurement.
{"formula": "Li3Ni4SbO8", "space_group": "C2/m", "property": "refractive index and optical absorption", "method": {"name": "r²SCAN+U by independent particles, moved to HSE06's gap, without excitons, local fields, phonons or spin–orbit coupling", "program": "dft", "known_error": "We have no test on magnets, and in our tests on 54 other crystals with direct gaps over 1.2 eV, it missed the refractive index measured below the gap by 3% on average."}, "notes": ["In a magnet one shift for all transitions is crude, and those within an ion's own shell, which colour many such crystals, are missing. If p, d or f levels of Sb form a band edge, spin–orbit coupling mixes them, which can brighten a weak or forbidden transition, though not one that parity forbids, and can shrink the spread between polarisations.", "The onsets share the error of HSE06's gap. In our tests on 44 magnetic insulators of 3d metals, HSE06 missed the measured gap, mostly an edge of absorption, by 0.7 eV on average, and was usually too wide.", "The remaining notes are on the crystal's structure and ground state.", "In our tests on oxides of divalent Mn or Ni, the gap in r²SCAN with a U was mostly too narrow, by up to 1.8 eV.", "r²SCAN+U can choose the wrong magnetic order, or give one to a crystal that really has none."], "structure": {"cell": {"a": 10.179, "b": 6.018, "c": 6.016, "beta": 125.59}, "sites": [["Li", "2a", 0, 0, 0], ["Li", "4f", 0.25, 0.25, 0.5], ["Ni", "2b", 0, 0.5, 0], ["Ni", "2c", 0, 0, 0.5], ["Ni", "4e", 0.25, 0.25, 0], ["Sb", "2d", 0, 0.5, 0.5], ["O", "4i", 0.25, 0, 0.7669], ["O", "4i", 0.2611, 0, 0.2563], ["O", "8j", 0.0015, 0.2644, 0.2659]], "relaxed_in": "r²SCAN+U (U = 2.4 eV on Ni)", "starting_structure": "a calculated one from the Materials Project"}, "values": {"refractive_index_at_long_wavelengths": 1.98, "electronic_permittivity": 3.91, "refractive_index_at_589_nm": 2.02, "refractive_index_at_589_nm_by_polarisation": {"at 25° from a": 2.0, "along b": 2.02, "at 60° from c": 2.05}, "birefringence_at_long_wavelengths": 0.044, "birefringence_at_589_nm": 0.049, "abbe_number": 31, "onset_of_direct_absorption_at_1_per_μm_eV": 4.42, "onset_above_band_gap_eV": 1.12, "onset_of_direct_absorption_at_10_per_μm_eV": 4.79, "direct_absorption_at_589_nm_per_μm": 0, "efficiency_of_an_ideal_solar_cell_0.5_μm_thick_by_direct_absorption_percent": 0.0}, "ground_state": {"method": "r²SCAN+U", "program": "dft", "energy_above_hull_meV_per_atom": 38, "magnetic_order": "ferrimagnetic"}, "notes_on_the_results": {"notes": ["Every transition is moved up by 1.01 eV, which makes the least direct gap 3.29 eV, as in HSE06. That is also its band gap.", "The transition across r²SCAN+U's least direct gap, at Γ, is forbidden or nearly so: its Kane energy 2|p|²/m is under 0.01 eV. The first transition at that point whose mean Kane energy is 1 eV or more lies 1.60 eV higher.", "Direct absorption that is under 1 per μm, but can still matter in a thick piece, begins at the least direct gap of 3.29 eV.", "Some polarisation reaches 1 per μm at 4.40 eV, and at 4.55 eV all of them do, a spread of 0.16 eV. The first polarisation lies along b and the last perpendicular to the bc plane, 90° apart.", "Up to 10 eV, the mean ε₂, smoothed by 0.1 eV, has peaks of 3.5 at 5.5 eV and 3.4 at 8.3 eV."]}, "run_times": {"this_property": ["HSE06 single point with band energies (16 atoms, 48 k-points, bands at 4 k-points, spin-polarised): 48 s on 16 vCPUs (Intel Xeon).", "r²SCAN+U single point with independent-particle optics (16 atoms, 240 k-points, 120-point k-mesh for the optics, 132 bands, k·p interpolation between the k-points, spin-polarised): 63 s on 16 vCPUs (Intel Xeon).", "r²SCAN+U single point with independent-particle optics (16 atoms, 240 k-points, 1 k-point for the optics, 42 empty bands, spin-polarised): 44 s on 16 vCPUs (Intel Xeon).", "Together these used 41 vCPU-minutes."]}}